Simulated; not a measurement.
{"formula": "Rb2OsBr6", "space_group": "I4/mmm", "property": "magnetic ground state among collinear orders", "method": {"name": "r²SCAN+rVV10", "program": "dft", "known_error": "On insulators without a U in our tests, it told rightly whether a magnet has a net moment or is an antiferromagnet in 124 of 135, missed measured ordered moments by 0.4 μB on average, and gave an order to 9 of 22 that really have none. Its competing phases and elements may have used any of our builds. Put on one zero, their energies agreed within 0.13 meV per atom in nine of ten, but about one magnetic run in fifty ended in another state."}, "notes": ["The moments are spins alone, and a site's is that within a sphere whose radius is about 0.4 of its atom's shortest bond. That holds only a third to three quarters of a 4d or 5d ion's spin.", "A label such as Br1 counts that element's sites, in the structure's order.", "The values with spin–orbit coupling rest on a further run, with no atom moved and the spins started along c. All the others leave it out.", "The ground state's two gaps alone don't show whether spin–orbit coupling has inverted the bands.", "Without a U, the gap in r²SCAN+rVV10 of a compound with moments on an open d shell can be several times too narrow.", "With spin–orbit coupling a gap in r²SCAN+rVV10 is usually too narrow, unless the bands are inverted, so it needn't be nearer the real one than the gap without.", "The magnetic orders were compared without spin–orbit coupling, which is strong on Os, and can change which is lowest."], "caution": "Some of these results are doubtful; see the notes after them.", "structure": {"cell": {"a": 7.491, "c": 9.884}, "sites": [["Rb", "4d", 0, 0.5, 0.25], ["Os", "2a", 0, 0, 0], ["Br", "4e", 0, 0, 0.249], ["Br", "8h", 0.2368, 0.2368, 0]], "relaxed_in": "r²SCAN+rVV10", "starting_structure": "a calculated one, made by putting other elements into a structure from the Materials Project or the Crystallography Open Database and relaxing it with the learned potential PET-OMat"}, "values": {"magnetic_order": "antiferromagnetic", "kind_of_order_is_decided_in_this_method": true, "net_moment_μB_per_formula_unit": 0.0, "site_moments_μB": {"Os": [1.25, -1.25], "Br1": [0.06, -0.06]}, "with_spin_orbit": {"sizes_of_spin_moments_μB": {"Os": 1.1}}, "without_it_on_the_same_k_points": {"sizes_of_spin_moments_μB": {"Os": 1.25}}, "list_of_orders_from_another_structure_or_filling": [{"order": "spins opposed in 7/12 of the Os–Os pairs at 7.30 Å", "energy_meV_per_magnetic_atom": -64}, {"order": "the ground state's order (spins opposed in 2/3 of the Os–Os pairs at 7.30 Å)", "energy_meV_per_magnetic_atom": -26}, {"order": "spins opposed in half of the Os–Os pairs at 7.30 Å", "energy_meV_per_magnetic_atom": -4.2}, {"order": "parallel spins", "energy_meV_per_magnetic_atom": 0}]}, "ground_state": {"method": "r²SCAN+rVV10", "program": "dft", "energy_above_hull_meV_per_atom": 0}, "notes_on_the_results": {"notes": ["By their coarse meshes of k-points, the list's energies can be several meV off.", "The crystal's relaxation began in space group Fm-3m with 9 atoms in the primitive cell, and didn't keep that symmetry.", "Spins are opposed in all of the Os–Os pairs at 7.24 Å and in none at 7.49 Å. The spins form alternating (001) layers, 4.9 Å apart. In the usual cubic axes of the undistorted crystal, they are (100) layers. With its spins parallel, the net moment is 2.00 μB per formula unit, which counts the spin outside the spheres too.", "This is the lowest state found from nine collinear starts. The list's distances and energies, per Os, are from rougher runs with fewer k-points, on the structure to which parallel spins first relaxed. With the two compared states relaxed and with the full k-points, this state lies 2.6 meV per Os below parallel spins. The order that is lowest in the list ends 1.9 meV per Os above this one. The list leaves out the state without moments, which lies at +427.", "The starting structure's symmetry leaves electrons in a partly filled degenerate level, which this order's lower symmetry splits. Parallel spins weren't found with the same distortion, so the small difference between the two may hold more than a coupling of the spins.", "The list is from before parallel spins gained 66 meV per Os, so its differences hold much of that gain, and aren't couplings of the spins.", "By the formula's charges, its Os has four 5d electrons, and in an octahedron spin–orbit coupling usually leaves such an ion with no moment (J = 0). So the real crystal may well have no moments on Os, and no order of them. In our tests K₂OsBr₆ and Ba₂YIrO₆ kept their moments even with the coupling, though both are really non-magnetic (Warzanowski et al., doi:10.1103/PhysRevB.108.125120, 2023; and Hammerath et al., arXiv:1707.06027, 2017)."]}}